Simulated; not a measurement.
{"formula": "Ba2RhPd3Ge4", "space_group": "P-4m2", "property": "Bader charges", "method": {"name": "r²SCAN, with Bader's analysis of the density", "program": "our DFT code", "known_error": "In our tests on over 100 crystals, our DFT code's and VASP's mean charges of an element differed by 0.01 e in the median, and by about 0.3 e at most, in perchlorates, where our DFT code's match a calculation with all the electrons."}, "notes": ["Sites are numbered by element in the order of the structure's list, and are given only where an element's atoms differ by 0.05 e or more.", "A Bader charge is not an oxidation state: in a salt it's usually smaller, and in an alloy it also counts how the atoms share the space.", "Our own script averages the atoms' charges, and gives any maximum of the density on a bond between two like atoms of a non-metal or metalloid to those atoms.", "Electrons between the atoms, as in an electride, count as an atom's unless the density has a maximum there."], "values": {"mean_charges_e": {"Ba": 1.28, "Rh": -0.57, "Pd": -0.65, "Ge": -0.01}, "charges_of_unlike_sites_e": {"Pd1": -0.52, "Pd2": -0.72, "Ge1": 0.03, "Ge2": 0.03, "Ge3": -0.04}, "mean_basin_volumes_Å3": {"Ba": 24.5, "Rh": 20.9, "Pd": 21.4, "Ge": 18.9}}, "structure": {"cell": {"a": 4.431, "c": 10.678}, "sites": [["Ba", "2g", 0, 0.5, 0.2539], ["Rh", "1a", 0, 0, 0], ["Pd", "1b", 0.5, 0.5, 0], ["Pd", "2g", 0, 0.5, 0.6218], ["Ge", "1c", 0.5, 0.5, 0.5], ["Ge", "1d", 0, 0, 0.5], ["Ge", "2g", 0, 0.5, 0.8873]], "relaxed_in": "r²SCAN", "starting_structure": "a calculated one from the Alexandria database"}, "ground_state": {"method": "r²SCAN", "program": "our DFT code", "energy_above_hull_meV_per_atom": 72, "magnetic_order": "none"}, "run_times": {"this_property": ["Our DFT code, r²SCAN single point with Bader charges (10 atoms, 432 k-points): 60 s on 4 vCPUs (Intel Xeon)."]}}